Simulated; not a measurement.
{"formula": "BaMgIn2Al", "space_group": "I-4m2", "property": "plasma frequency and Fermi velocity", "method": {"name": "r²SCAN", "program": "The DFT code and BoltzTraP2 26.3.1", "known_error": "In our tests on 28 metals, its plasma frequencies missed the measured ones by 13% in the median and were mostly too high, most of all in the magnets Fe and FeSn, at 1.7 and 2.6 times the measured."}, "notes": ["BoltzTraP2 interpolated the bands from 153 irreducible k-points. The sums over the Fermi surface are at 300 K, without spin–orbit coupling. The plasma frequency is Drude's, unscreened. All electrons are taken to have one mean free path λ, which isn't calculated. Correlations that make electrons heavier are left out."], "structure": {"cell": {"a": 4.741, "c": 12.422}, "sites": [["Ba", "2a", 0, 0, 0], ["Mg", "2c", 0, 0.5, 0.25], ["In", "4e", 0, 0, 0.3827], ["Al", "2d", 0, 0.5, 0.75]], "relaxed_in": "r²SCAN", "starting_structure": "a calculated one from the Alexandria database"}, "values": {"plasma_frequency_eV": 3.92, "rms_fermi_velocity_1e5_m_per_s": 7.17, "resistivity_times_mean_free_path_1e-16_ohm_m2": 24.4, "lowest_plasma_frequency_eV": 2.57, "highest_plasma_frequency_eV": 4.45, "resistivity_times_mean_free_path_along_best_axis_1e-16_ohm_m2": 19.5, "resistivity_times_mean_free_path_along_worst_axis_1e-16_ohm_m2": 48.8}, "ground_state": {"method": "r²SCAN", "program": "dft", "energy_above_hull_meV_per_atom": 17, "magnetic_order": "none"}, "notes_on_the_results": {"notes": ["The plasma frequency is 4.45 eV in the ab plane and 2.57 along c, with a root mean square of 3.92. On their own k-mesh, these sums have 0.32 states per eV and atom at the Fermi level.", "The resistivity times λ is 19.5 × 10⁻¹⁶ Ω m² in the ab plane and 48.8 along c, with a harmonic mean of 24.4."]}, "run_times": {"this_property": ["r²SCAN single point with band energies, 2 runs (5 atoms, 400 k-points): 14 s (bands at 60 k-points) and 16 s (bands at 153 k-points) on 4 vCPUs (AMD EPYC).", "r²SCAN single point with band energies (5 atoms, 400 k-points, bands at 320 k-points): 12 s on 16 vCPUs (AMD EPYC).", "BoltzTraP2, band interpolation and Boltzmann transport, 2 runs (5 atoms, 4 bands): 6 s (60 irreducible k-points) and 7 s (153 irreducible k-points) on 4 vCPUs (AMD EPYC).", "Together these used 6.1 vCPU-minutes."]}}